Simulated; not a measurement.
{"formula": "Y2Fe2O7", "space_group": "Fd-3m", "property": "orbital make-up of the electronic states", "method": {"name": "r²SCAN+U (U = 2.5 eV on Fe), with Löwdin's projections of the states", "program": "our DFT code", "known_error": "In our tests on eleven compounds of Cr to Ni, VASP's U, which acts on other orbitals than our DFT code's, gave the d states 1 to 9 points more of the valence edge, in one made the lowest empty state another band's, and moved the d states' centre up by up to 0.4 eV and the anion's p down by up to 0.6 in the five where those were compared, while another choice of orbitals often changes a share by 10 to 60% of itself."}, "notes": ["Our DFT code projects the states on free atoms' orbitals, made orthogonal by Löwdin's method, and our own script averages over energy, so counts and shares are approximate.", "A shell's centre is the mean energy of the middle 80% of its filled states, over all its element's atoms, and its marks are the means around their 10% and 90% points. Its count includes its share of the bonds, so a formally empty shell has one too.", "What a shell has below the lowest energy that is counted, as in the 2s bands of N, O and F, is left out, so its count can be short.", "Energies are from the Fermi level, and states are counted down to −12 eV. A shell may have gaps between its marks, so its centre is a mean and needn't be a level. Weight in a distant band can pull a mark far out, and the centre too.", "The U lowers the filled states of the shell that it acts on and raises the empty ones, so these figures depend on its size.", "Densities of states are of both spins, and are converged to about 5%, except beside narrow peaks and in dips. Those at the Fermi level are averaged over about 0.1 eV, so beside a steep edge they take in its tail.", "The rest of the states lies in shells that aren't named, such as most elements' outer s, or in no orbital, as between the atoms. Most metals' empty p shells aren't projected on, so their neighbours' counts and shares take in part of that weight.", "The d shell of Y is wide enough to take in part of the neighbours' states, so its weight in the filled states and at the Fermi level can be too high.", "The remaining notes are on the crystal's structure and ground state.", "r²SCAN+U can choose the wrong magnetic order, or give one to a crystal that really has none."], "caution": "The crystal's structure or ground state is in some doubt; see the notes after the results.", "values": {"filled_shells": {"Y 4d": {"electrons_per_atom": 1.1, "centre_eV": -3.45, "lower_mark_eV": -5.2, "upper_mark_eV": -1.6}, "Fe 3d": {"electrons_per_atom": 5.6, "centre_eV": -6.17, "lower_mark_eV": -7.5, "upper_mark_eV": -2.6}, "O 2p": {"electrons_per_atom": 5.0, "centre_eV": -2.96, "lower_mark_eV": -5.4, "upper_mark_eV": -1.3}}, "states_at_the_fermi_level_per_eV_per_atom": 0.17, "mean_states_per_eV_per_atom_in_ranges_from_the_fermi_level": {"−1.5 to 0 eV": 0.32, "−0.3 to 0 eV": 0.17, "0 to 0.3 eV": 0.11, "0 to 1.5 eV": 0.12}, "shares_at_the_fermi_level_percent": {"O 2p": 74, "Fe 3d": 20, "Y 4d": 2, "the rest": 4}, "states_at_the_fermi_level_per_eV_per_atom_of_its_element": {"Y 4d": 0.015, "Fe 3d": 0.18, "O 2p": 0.2}}, "structure": {"origin_choice": 2, "cell": {"a": 10.019}, "sites": [["Y", "16c", 0, 0, 0], ["Fe", "16d", 0.5, 0.5, 0.5], ["O", "8a", 0.125, 0.125, 0.125], ["O", "48f", 0.4192, 0.125, 0.125]], "relaxed_in": "r²SCAN+U (U = 2.5 eV on Fe)", "starting_structure": "a calculated one from the Materials Project"}, "ground_state": {"method": "r²SCAN+U", "program": "our DFT code", "energy_above_hull_meV_per_atom": 33, "magnetic_order": "ferromagnetic"}, "notes_on_the_results": {"notes": ["Within 1.5 eV of the Fermi level the density of states, per eV and atom and averaged over about 0.1 eV, is highest (1.26) at the lower end of that range. Within 1.5 eV of the Fermi level it is lowest (0.056) at the upper end of that range.", "The remaining notes are on the crystal's structure and ground state.", "The Fe ions lie on a symmetry axis and, by a rough count from the net moment, may have their d level partly filled, and no run started from a Jahn–Teller distortion that alternates from ion to ion. So r²SCAN+U could have missed a gap that needs such a distortion, or an order of the orbitals or charges.", "The electrons with a U may settle in several states, and this is the lowest that a search found in this cell.", "The crystal comes out as a metal with its U, which suits insulators: a U favours moments, and an order of charges or orbitals that would open a gap can be missed."]}, "run_times": {"this_property": ["Our DFT code, r²SCAN+U single point with density of states (22 atoms, 6×6×6 k-mesh, 12×12×12 k-mesh for the density of states, spin-polarised): 41 s on 16 vCPUs (AMD EPYC)."]}}